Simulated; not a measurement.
{"property": "binding energies and charge levels of a defect pair", "host": "β-Si₃N₄", "formula": "Si3N4", "space_group": "P6_3/m", "defect": "C on a site of N next to P on a site of Si", "symbol": "C_N–P_Si", "method": "The defects' values and the gaps are calculated by DFT, and not measured. The main ones are the hybrid HSE06's, with PBE0's and r²SCAN's beside them where those were obtained. The program is the DFT code, a plane-wave PAW code, at 420 eV, with one mean-value k-point in each supercell. In every functional the cell is held at r²SCAN's lattice, and the host's sites and the distances between them are r²SCAN's. At each charge r²SCAN relaxed many starts in the small cell (sites, bonds made or broken, spins and random moves), and the best of those in the main cell. HSE06 then relaxed the best few at the charges that might be stable, with further starts where a carrier might settle on one atom. PBE0, whose gap is wider, relaxed HSE06's lowest states again. Charged cells have Kumagai and Oba's correction (Phys. Rev. B 89, 195205), by our own code, with the static permittivity. Band edges are the perfect crystal's in the same functional, a hybrid's from a coarse mesh plus r²SCAN's change to a fine one, and they aren't shifted to the measured gap. As a check of the size, r²SCAN's lowest structures were relaxed again in the large cell. There is no spin–orbit coupling, dispersion term or vibrational energy. Each run's spin is collinear and fixed. Open shells with no net spin were tried only on dangling bonds in a covalent crystal, or where some moments had turned over by themselves. Holes on separate anions were mostly tried only with parallel spins, so their net spin is undecided.", "known_error": "Against 60 measured levels of pairs, most of them in Si and none a deep one in an oxide, this method's HSE06 missed by 0.09 eV on average and by at most 0.42, so close levels or spins may be in the wrong order, and 14 of the 60 came out metastable or at or beyond a band's edge. Against 18 measured binding energies HSE06 missed by 0.21 eV on average and by at most 0.74, nearly always binding too strongly. Other functionals' values weren't checked against measurements. Levels in wide-gap oxides and nitrides are probably less sure, since they move with the share of exact exchange. The large cell moved about 95% of r²SCAN's levels and bindings by 0.09 eV or less, though it tends to move a layered host's further. Searching 61 defects again, with three times the random moves, found a lower state in HSE06 for 5 of them, by 0.2 to 0.5 eV, and at 7 of 183 stable charges.", "definitions": "The two parts are nearest neighbours of their kinds of site, and an interstitial lies beside its partner or on an atom beside it. A binding energy is the separate parts' energy less the pair's, so it's positive where they attract. At a fixed charge the parts share it in the cheapest way that their counted states allow, which may leave a hole (h⁺) or an electron (e⁻) to the crystal. At a given Fermi level each has its own stable charge, and electrons come and go at that level. A neutral defect is the lowest of its neutral state and its charged ones with their carriers given to the crystal, at the band's edge or self-trapped. Each charge has the lowest sites, shape and spin that were found for it, so a level may join states on unlike sites. Levels are thermodynamic. Stable charges, structures and unlabelled values are HSE06's. A level at or just beyond an edge is of a localised state, and may lie inside the real gap, above all where HSE06's is too narrow. Another functional's values are for the same charges, from its own valence band, and may lie outside its own gap. They're left out where no such state was obtained in it, or its lowest isn't counted. A state isn't counted if a carrier has over 30% of its weight spread on the far half of the atoms, so shallow, hydrogen-like levels are missing, and such a donor or acceptor shows as charged across the gap. Nor is one in which the host breaks down at an extreme charge, by joining its anions with more holes than the parts bring or by further atoms leaving their sites, though most that have a milder charge's shape do count, as do most pairs with v_O at +2. Such states weren't searched in full. A state's energy is its cell's less the perfect cell's, with its electrons exchanged at the valence band's top and no reservoir for its atoms. Its nearest atoms are in Å from its middle. An atom's moment is the spin in its share of the cell, which can be a neighbour's dangling bond's. A small v is a vacancy.", "notes_with_values_in_HSE06_unless_they_name_another_method": ["Some of these results are doubtful; see the notes after them."], "band_gap_eV": {"HSE06": 5.78, "PBE0": 6.54, "r2SCAN": 4.99}, "binding_energies": {"at_fixed_charge": [{"reaction": "C_N(+1) + P_Si(+1) → C_N–P_Si(+2)", "binding_eV": {"HSE06": -0.29, "PBE0": -0.29, "r2SCAN": -0.26, "r2SCAN_in_the_large_cell": -0.25}}, {"reaction": "C_N(0) + P_Si(+1) → C_N–P_Si(+1)", "binding_eV": {"HSE06": 0.48, "PBE0": 0.48, "r2SCAN": 0.51, "r2SCAN_in_the_large_cell": 0.52}}, {"reaction": "C_N(-1) + P_Si(+1) → C_N–P_Si(0)", "binding_eV": {"HSE06": 1.52, "PBE0": 1.52, "r2SCAN": 1.53, "r2SCAN_in_the_large_cell": 1.53}}, {"reaction": "C_N(-1) + P_Si(-1) → C_N–P_Si(-2)", "binding_eV": {"HSE06": -0.07, "PBE0": -0.07, "r2SCAN": -0.03, "r2SCAN_in_the_large_cell": -0.03}}, {"reaction": "C_N(-1) + P_Si(-3) → C_N–P_Si(-4)", "binding_eV": {"HSE06": -1.22, "PBE0": -1.22, "r2SCAN": -1.21, "r2SCAN_in_the_large_cell": -1.27}}], "by_fermi_level_in_HSE06": [{"fermi_level": "the valence band's top", "reaction": "C_N(+1) + P_Si(+1) → C_N–P_Si(+2)", "binding_eV": {"HSE06": -0.29}}, {"fermi_level": "mid-gap", "reaction": "C_N(-1) + P_Si(+1) → C_N–P_Si(0)", "binding_eV": {"HSE06": 1.52}}, {"fermi_level": "the conduction band's bottom", "reaction": "C_N(-1) + P_Si(-3) → C_N–P_Si(-4)", "binding_eV": {"HSE06": -1.22}}], "between_neutral_defects_in_HSE06": {"binding_eV": {"HSE06": 4.19}, "with_their_carriers_in_the_crystal": []}, "further_apart_in_r2SCAN": {"charge": 0, "about": "Some pairings beyond nearest neighbours, on the nearest pair's kinds of site, each relaxed once at its spin, with no search. A negative energy means that it's bound more strongly.", "pairings": [{"sites_apart_Å": 3.11, "energy_above_the_nearest_pair_eV": {"r2SCAN": 1.06}}, {"sites_apart_Å": 3.3, "energy_above_the_nearest_pair_eV": {"r2SCAN": 1.01}}, {"sites_apart_Å": 3.38, "energy_above_the_nearest_pair_eV": {"r2SCAN": 0.99}}, {"sites_apart_Å": 3.58, "energy_above_the_nearest_pair_eV": {"r2SCAN": 1.02}}]}}, "stable_charges_in_HSE06": [2, 1, 0, -2, -4], "charge_transition_levels": [{"transition": "(+2/+1)", "above_valence_band_eV": {"HSE06": 0.36, "PBE0": 0.73, "r2SCAN": -0.47, "r2SCAN_in_the_large_cell": -0.46}, "below_conduction_band_in_HSE06_eV": 5.42}, {"transition": "(+1/0)", "above_valence_band_eV": {"HSE06": 1.02, "PBE0": 1.4, "r2SCAN": 0.49, "r2SCAN_in_the_large_cell": 0.5}, "below_conduction_band_in_HSE06_eV": 4.76}, {"transition": "(0/-2)", "above_valence_band_eV": {"HSE06": 4.81, "PBE0": 5.2, "r2SCAN": 4.12, "r2SCAN_in_the_large_cell": 4.12}, "below_conduction_band_in_HSE06_eV": 0.96}, {"transition": "(-2/-4)", "above_valence_band_eV": {"HSE06": 5.57, "PBE0": 5.95, "r2SCAN": 4.91, "r2SCAN_in_the_large_cell": 4.96}, "below_conduction_band_in_HSE06_eV": 0.21}], "levels_of_metastable_charges_between": [{"transition": "(0/-1)", "above_valence_band_eV": {"HSE06": 5.41, "r2SCAN": 4.69}, "below_conduction_band_in_HSE06_eV": 0.37}, {"transition": "(-1/-2)", "above_valence_band_eV": {"HSE06": 4.21, "r2SCAN": 3.55}, "below_conduction_band_in_HSE06_eV": 1.56}, {"transition": "(-3/-4)", "above_valence_band_eV": {"HSE06": 5.3, "r2SCAN": 4.71}, "below_conduction_band_in_HSE06_eV": 0.48}], "parts_alone": {"C_N": {"stable_charges_in_HSE06": [1, 0, -1], "charge_transition_levels": [{"transition": "(+1/0)", "above_valence_band_eV": {"HSE06": 1.13, "PBE0": 1.5, "r2SCAN": 0.3, "r2SCAN_in_the_large_cell": 0.31}, "below_conduction_band_in_HSE06_eV": 4.65}, {"transition": "(0/-1)", "above_valence_band_eV": {"HSE06": 2.06, "PBE0": 2.44, "r2SCAN": 1.51, "r2SCAN_in_the_large_cell": 1.52}, "below_conduction_band_in_HSE06_eV": 3.72}]}, "P_Si": {"stable_charges_in_HSE06": [1, -1, -3], "charge_transition_levels": [{"transition": "(+1/-1)", "above_valence_band_eV": {"HSE06": 4.02, "PBE0": 4.4, "r2SCAN": 3.34, "r2SCAN_in_the_large_cell": 3.34}, "below_conduction_band_in_HSE06_eV": 1.76}, {"transition": "(-1/-3)", "above_valence_band_eV": {"HSE06": 4.99, "PBE0": 5.38, "r2SCAN": 4.32, "r2SCAN_in_the_large_cell": 4.34}, "below_conduction_band_in_HSE06_eV": 0.79}], "levels_of_metastable_charges_between": [{"transition": "(+1/0)", "above_valence_band_eV": {"HSE06": 4.73, "r2SCAN": 4.01}, "below_conduction_band_in_HSE06_eV": 1.05}, {"transition": "(0/-1)", "above_valence_band_eV": {"HSE06": 3.31, "r2SCAN": 2.67}, "below_conduction_band_in_HSE06_eV": 2.47}, {"transition": "(-1/-2)", "above_valence_band_eV": {"HSE06": 5.28, "PBE0": 5.67, "r2SCAN": 4.54, "r2SCAN_in_the_large_cell": 4.56}, "below_conduction_band_in_HSE06_eV": 0.49}, {"transition": "(-2/-3)", "above_valence_band_eV": {"HSE06": 4.7, "PBE0": 5.08, "r2SCAN": 4.1, "r2SCAN_in_the_large_cell": 4.12}, "below_conduction_band_in_HSE06_eV": 1.08}]}}, "states": [{"method": "HSE06", "charge": 2, "stable_for_fermi_levels_eV": [0.0, 0.36], "net_spin_μB": 0, "structure": "One C lies 0.62 Å from a 3-fold site of N, with 1 N at 1.66 Å, 1 P at 1.85 Å and 2 Si at 1.94 Å. One P lies on a 4-fold site of Si, with 3 N at 1.64 to 1.65 Å and 1 C at 1.85 Å. Those two atoms are 1.85 Å apart.", "energy_eV": {"HSE06": 15.919}, "of_which_Kumagai_Oba_correction_eV": 0.863, "nearest_atoms": ["C -0.81 -0.36 0.26", "P 0.81 0.36 -0.26", "N 1.70 -0.05 1.05", "N 0.59 2.00 -0.34", "N 1.51 -0.13 -1.68", "N -0.83 -0.37 1.92", "Si -1.05 -2.20 -0.30", "Si -2.32 0.71 -0.30"]}, {"method": "HSE06", "charge": 1, "stable_for_fermi_levels_eV": [0.36, 1.02], "net_spin_μB": 1, "structure": "One C lies on a 3-fold site of N, with 1 P at 1.74 Å and 2 Si at 1.85 Å. One P lies on a 4-fold site of Si, with 3 N at 1.66 Å and 1 C at 1.74 Å. Those two atoms are 1.74 Å apart. Its largest moments, in μB, are 0.70 on C.", "energy_eV": {"HSE06": 16.278}, "of_which_Kumagai_Oba_correction_eV": 0.221, "nearest_atoms": ["C -0.80 -0.35 0.00", "P 0.80 0.35 0.00", "N 1.59 -0.10 -1.38", "N 0.62 2.00 0.00", "N 1.59 -0.10 1.38", "Si -2.30 0.71 0.00", "Si -1.04 -2.18 0.00"], "next_state_found": {"method": "HSE06", "higher_by_eV": {"HSE06": 0.07}, "net_spin_μB": 1, "structure": "One P lies on a 4-fold site of Si, with 3 N at 1.65 to 1.66 Å and 1 C at 1.74 Å. One C lies on a 3-fold site of N, with 1 P at 1.74 Å and 2 Si at 1.85 Å. Those two atoms are 1.74 Å apart. Its largest moments, in μB, are 0.74 on C."}}, {"method": "HSE06", "charge": 0, "stable_for_fermi_levels_eV": [1.02, 4.81], "net_spin_μB": 0, "structure": "One C lies on a 3-fold site of N, with 1 P at 1.66 Å and 2 Si at 1.77 to 1.78 Å. One P lies on a 4-fold site of Si, with 1 C at 1.66 Å and 3 N at 1.68 to 1.69 Å. Those two atoms are 1.66 Å apart.", "energy_eV": {"HSE06": 17.296}, "of_which_Kumagai_Oba_correction_eV": 0, "nearest_atoms": ["C 0.01 -0.46 0.69", "P -0.01 0.46 -0.69", "N 0.03 -0.43 -2.11", "N -1.34 1.49 -0.74", "N 1.32 1.51 -0.73", "Si 0.20 -2.23 0.74", "Si -0.02 0.48 2.20"]}, {"method": "HSE06", "charge": -1, "stable_for_fermi_levels_eV": null, "net_spin_μB": 1, "structure": "One C lies on a 3-fold site of N, with 1 P at 1.71 Å and 2 Si at 1.78 Å. One P lies on a 4-fold site of Si, with 1 C at 1.71 Å and 3 N at 1.72 to 1.82 Å. Those two atoms are 1.71 Å apart. Its largest moments, in μB, are 0.40 on P, 0.16 on N and 0.16 on N.", "energy_eV": {"HSE06": 22.706}, "of_which_Kumagai_Oba_correction_eV": 0.203}, {"method": "HSE06", "charge": -2, "stable_for_fermi_levels_eV": [4.81, 5.57], "net_spin_μB": 0, "structure": "One C lies on a 3-fold site of N, with 1 P at 1.74 Å and 2 Si at 1.76 Å. One P lies between the sites, with 1 C at 1.74 Å and 2 N at 1.75 to 1.84 Å. A 4-fold site of Si is empty, 1.72 Å from the C and 1.40 Å from the P. Those two atoms are 1.74 Å apart.", "energy_eV": {"HSE06": 26.917}, "of_which_Kumagai_Oba_correction_eV": 0.839, "nearest_atoms": ["C -0.25 -0.45 -0.92", "P 0.74 -0.10 0.46", "N 0.95 1.63 0.47", "Si -0.29 -2.20 -1.00", "Si -0.47 0.55 -2.35", "N -0.31 -0.47 1.92", "N -1.97 1.66 0.47"], "next_state_found": {"method": "HSE06", "higher_by_eV": {"HSE06": 0.05}, "net_spin_μB": 0, "structure": "One P lies between the sites, with 1 C at 1.72 Å and 2 N at 1.80 Å. One C lies on a 3-fold site of N, with 1 P at 1.72 Å and 2 Si at 1.76 Å. A 4-fold site of Si is empty, 1.34 Å from the P and 1.72 Å from the C. Those two atoms are 1.72 Å apart."}}, {"method": "HSE06", "charge": -3, "stable_for_fermi_levels_eV": null, "net_spin_μB": 1, "structure": "One C lies on a 3-fold site of N, with 1 P at 1.73 Å and 2 Si at 1.75 to 1.76 Å. One P lies between the sites, with 1 C at 1.73 Å and 1 N at 1.77 Å. A 4-fold site of Si is empty, 1.75 Å from the C and 1.68 Å from the P. Those two atoms are 1.73 Å apart. Its largest moments, in μB, are 0.50 on P and 0.12 on C.", "energy_eV": {"HSE06": 32.753}, "of_which_Kumagai_Oba_correction_eV": 1.849}, {"method": "HSE06", "charge": -4, "stable_for_fermi_levels_eV": [5.57, 5.78], "net_spin_μB": 0, "structure": "One C lies on a 3-fold site of N, with 3 Si at 1.77 to 1.87 Å and 1 P at 1.85 Å. One P lies between the sites, with 1 N at 1.78 Å, 1 C at 1.85 Å and 1 Si at 2.27 Å. A 4-fold site of Si is empty, 1.75 Å from the C and 1.73 Å from the P. Those two atoms are 1.85 Å apart. Of the host's other atoms, these have drawn apart: N–Si from 1.73 to 2.83 Å.", "energy_eV": {"HSE06": 38.051}, "of_which_Kumagai_Oba_correction_eV": 3.243, "nearest_atoms": ["C -0.71 0.76 -0.19", "P 0.97 0.17 0.35", "Si -0.51 1.74 -1.66", "N 0.72 -1.27 1.37", "Si -0.39 1.71 1.32", "N -1.90 -1.74 -0.13", "Si -2.31 -0.20 -0.17", "N 0.61 -1.63 -1.81"], "next_state_found": {"method": "HSE06", "higher_by_eV": {"HSE06": 0.13}, "net_spin_μB": 0, "structure": "One C lies on a 3-fold site of N, with 2 Si at 1.73 to 1.75 Å and 1 P at 1.76 Å. One P lies between the sites, with 1 C at 1.76 Å, 1 N at 1.84 Å and 1 Si at 2.20 Å. A 4-fold site of Si is empty, 1.75 Å from the C and 1.76 Å from the P. Those two atoms are 1.76 Å apart."}}, {"method": "HSE06", "charge": -5, "stable_for_fermi_levels_eV": null, "net_spin_μB": 1, "structure": "One Si lies between the sites, with 3 N at 1.58 to 1.82 Å and 1 C at 1.92 Å. One C lies on a 3-fold site of N, with 3 Si at 1.81 to 1.92 Å and 1 P at 1.86 Å. One P lies between the sites, with 1 C at 1.86 Å, 3 Si at 2.37 to 2.71 Å and 6 N at 2.77 to 2.95 Å. A 4-fold site of Si is empty, 1.13 Å from the Si, 3.03 Å from the C and 4.66 Å from the P. A 4-fold site of Si is empty, 2.05 Å from the Si, 1.82 Å from the C and 2.17 Å from the P. The two empty sites are 3.00 Å apart. Its largest moments, in μB, are 0.65 on P.", "energy_eV": {"HSE06": 44.693}, "of_which_Kumagai_Oba_correction_eV": 4.94}, {"method": "HSE06", "charge": -6, "stable_for_fermi_levels_eV": null, "net_spin_μB": 0, "structure": "One Si lies between the sites, with 3 N at 1.58 to 1.83 Å and 1 C at 1.88 Å. One C lies on a 3-fold site of N, with 3 Si at 1.78 to 1.88 Å and 1 P at 1.94 Å. One P lies between the sites, with 1 C at 1.94 Å, 3 Si at 2.28 to 2.61 Å and 3 N at 2.87 to 2.90 Å. A 4-fold site of Si is empty, 1.13 Å from the Si, 2.99 Å from the C and 4.73 Å from the P. A 4-fold site of Si is empty, 2.06 Å from the Si, 1.82 Å from the C and 2.26 Å from the P. The two empty sites are 3.00 Å apart.", "energy_eV": {"HSE06": 50.38}, "of_which_Kumagai_Oba_correction_eV": 7.125}], "search": {"charges_tried": [-6, -5, -4, -3, -2, -1, 0, 1, 2, 3, 4], "r2SCAN_relaxations_in_the_small_cell": 673, "r2SCAN_relaxations_in_the_main_cell": 62, "HSE06_relaxations": 28}, "host_crystal": {"lattice": "relaxed in r²SCAN", "primitive_cell_Å": ["0.0000 0.0000 -2.9056", "3.8027 -6.5865 0.0000", "-7.6055 0.0000 0.0000"], "atoms_Å": ["Si -4.0126 -3.9121 -2.1792", "Si 0.2099 -2.6744 -0.7264", "Si 1.3817 -5.4311 -0.7264", "Si -5.1844 -1.1554 -2.1792", "Si -2.2112 -1.5190 -2.1792", "Si -1.5916 -5.0676 -0.7264", "N -3.8027 -2.1955 -2.1792", "N 0.0000 -4.3910 -0.7264", "N -2.4278 -4.6168 -2.1792", "N -1.3750 -1.9697 -0.7264", "N -4.8211 -4.4109 -0.7264", "N 1.0184 -2.1756 -2.1792", "N 1.4094 -6.3806 -2.1792", "N -5.2121 -0.2059 -0.7264"], "static_permittivity_in_r2SCAN_xx_yy_zz": [7.7, 7.7, 7.7], "supercells": {"small": {"atoms": 84, "nearest_image_Å": 9.6}, "main": {"atoms": 168, "nearest_image_Å": 13.2, "matrix": [[0, 2, 1], [0, 1, -1], [-4, -1, 0]], "k_point": [0.105, -0.188, -0.292]}, "large": {"atoms": 336, "nearest_image_Å": 16.3}}}, "notes_on_the_results": {"notes_with_values_in_HSE06_unless_they_name_another_method": ["C_N–P_Si(-4) has more electrons than such parts usually hold, near the conduction band, so some may be the host's own.", "C_N–P_Si(-4) has a charge correction of 3.2 eV, so its energy is less sure.", "P_Si(-3) has more electrons than such parts usually hold, near the conduction band, so some may be the host's own."]}, "run_times": ["search of many r²SCAN relaxations, four at a time, in the small cell, 15 runs (84 atoms): 499 to 1,432 s each on 16 vCPUs (AMD EPYC).", "r²SCAN relaxation, in the main cell, 67 runs: 31 to 263 s each on 8 vCPUs (AMD EPYC, Intel Xeon).", "HSE06 band edges, in the primitive cell (14 atoms): 13 s on 32 vCPUs (AMD EPYC).", "r²SCAN band edges, in the primitive cell, 2 runs (14 atoms): 4 to 16 s each on 32 vCPUs (AMD EPYC).", "HSE06 relaxation, in the main cell, 29 runs: 5 to 12 s each on one H100.", "r²SCAN relaxation, in the large cell: 35 s on 32 vCPUs (AMD EPYC).", "r²SCAN relaxation, in the large cell, 5 runs: 5 to 7 s each on one H100.", "PBE0 relaxation, in the main cell, 6 runs: 5 to 7 s each on one H100.", "PBE0 band edges, in the primitive cell (14 atoms): 11 s on 32 vCPUs (AMD EPYC)."]}